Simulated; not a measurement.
{"formula": "Sr3InP", "space_group": "C2/m", "property": "Bader charges", "method": {"name": "r²SCAN+rVV10, with Bader's analysis of the density", "program": "our DFT code", "known_error": "In our tests on over 100 crystals, our DFT code's and VASP's mean charges of an element differed by 0.01 e in the median, and by about 0.3 e at most, in perchlorates, where our DFT code's match a calculation with all the electrons."}, "notes": ["Sites are numbered by element in the order of the structure's list, and are given only where an element's atoms differ by 0.05 e or more.", "A Bader charge is not an oxidation state: in a salt it's usually smaller, and in an alloy it also counts how the atoms share the space.", "Our own script averages the atoms' charges, and gives any maximum of the density on a bond between two like atoms of a non-metal or metalloid to those atoms.", "Electrons between the atoms, as in an electride, count as an atom's unless the density has a maximum there."], "values": {"mean_charges_e": {"Sr": 1.32, "In": -1.84, "P": -2.11}, "charges_of_unlike_sites_e": {"Sr1": 1.3, "Sr2": 1.28, "Sr3": 1.37}, "mean_basin_volumes_Å3": {"Sr": 24.7, "In": 65.1, "P": 44.6}}, "structure": {"cell": {"a": 13.725, "b": 5.977, "c": 9.32, "beta": 105.85}, "sites": [["Sr", "4i", 0.08, 0, 0.2137], ["Sr", "4i", 0.1821, 0, 0.6362], ["Sr", "4i", 0.3593, 0, 0.1025], ["In", "4i", 0.4136, 0, 0.5592], ["P", "4i", 0.1394, 0, 0.9322]], "relaxed_in": "r²SCAN+rVV10", "starting_structure": "a calculated one from the Alexandria database"}, "ground_state": {"method": "r²SCAN+rVV10", "program": "our DFT code", "energy_above_hull_meV_per_atom": 70, "magnetic_order": "none"}, "run_times": {"this_property": ["Our DFT code, r²SCAN+rVV10 single point with Bader charges (10 atoms, 288 k-points): 19 s on 16 vCPUs (AMD EPYC)."]}}